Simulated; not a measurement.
{"formula": "Ag2HgSnTeS3", "space_group": "Cm", "property": "Raman spectrum", "method": {"name": "harmonic modes at Γ, from force constants by displacements in r²SCAN+rVV10, and Born charges and Raman tensors by perturbation theory in r²SCAN, with Placzek's formula for a powder's areas at 532 nm and 300 K, off resonance", "program": "The DFT code, with our own scripts for the modes, their symmetries and their areas", "known_error": "In our tests on 40 insulators, half of 110 measured Raman lines were met within 1.4%, and nine in ten within 7%."}, "notes": ["Strongest means of largest area. Widths aren't calculated, and a narrow line may stand taller.", "Only a few kinds of bond are examined in naming a mode's motion, so it may also stretch others.", "Stability away from Γ wasn't calculated.", "The values leave out spin–orbit coupling.", "The remaining notes are on the crystal's structure and ground state.", "The ground state's two gaps alone don't show whether spin–orbit coupling has inverted the bands.", "r²SCAN+rVV10 puts Cu's and Ag's filled d levels too high, so such a compound's gap is typically 0.6 to 1.1 eV too narrow, and can close."], "caution": "Some of these results are doubtful; see the notes after them.", "values": {"lines_allowed_by_symmetry": 21, "strongest_line_cm-1": null, "strongest_line_percent_of_area": null, "strongest_line_efficiency_1e-9_per_cm_per_sr": null, "total_efficiency_1e-9_per_cm_per_sr": null, "lines": [{"frequency_cm-1": 15, "symmetry": "A″", "area_percent_of_strongest": null, "kinetic_energy_and_motion": "Hg 46%, Ag 34%"}, {"frequency_cm-1": 27, "symmetry": "A′", "area_percent_of_strongest": null, "kinetic_energy_and_motion": "Ag 46%, Hg 40%"}, {"frequency_cm-1": 38, "symmetry": "A″", "area_percent_of_strongest": null, "kinetic_energy_and_motion": "Ag 83%"}, {"frequency_cm-1": 40, "symmetry": "A′", "area_percent_of_strongest": null, "kinetic_energy_and_motion": "Hg 52%, Sn 22%"}, {"frequency_cm-1": 54, "symmetry": "A′", "area_percent_of_strongest": null, "kinetic_energy_and_motion": "Ag 70%, Sn 16%"}, {"frequency_cm-1": 58, "symmetry": "A″", "area_percent_of_strongest": null, "kinetic_energy_and_motion": "Ag 63%, Sn 25%"}, {"frequency_cm-1": 88, "symmetry": "A′", "area_percent_of_strongest": null, "kinetic_energy_and_motion": "Ag 51%, Te 19%, Sn 16%"}, {"frequency_cm-1": 101, "symmetry": "A″", "area_percent_of_strongest": null, "kinetic_energy_and_motion": "Ag 46%, Te 15%, Sn 15%"}, {"frequency_cm-1": 116, "symmetry": "A′", "area_percent_of_strongest": null, "kinetic_energy_and_motion": "Ag 41%, Sn 23%, Hg 18%"}, {"frequency_cm-1": 122, "symmetry": "A″", "area_percent_of_strongest": null, "kinetic_energy_and_motion": "Te 50%, Ag 27%, Sn 16%"}, {"frequency_cm-1": 143, "symmetry": "A′", "area_percent_of_strongest": null, "kinetic_energy_and_motion": "Te 62%, Hg 18%"}, {"frequency_cm-1": 181, "symmetry": "A′", "area_percent_of_strongest": null, "kinetic_energy_and_motion": "Sn 47%, Te 47%"}, {"frequency_cm-1": 193, "symmetry": "A″", "area_percent_of_strongest": null, "kinetic_energy_and_motion": "S 87%; stretches Ag–S"}, {"frequency_cm-1": 211, "symmetry": "A′", "area_percent_of_strongest": null, "kinetic_energy_and_motion": "S 83%; stretches Ag–S"}, {"frequency_cm-1": 218, "symmetry": "A″", "area_percent_of_strongest": null, "kinetic_energy_and_motion": "S 89%"}, {"frequency_cm-1": 232, "symmetry": "A′", "area_percent_of_strongest": null, "kinetic_energy_and_motion": "S 88%; stretches Ag–S"}, {"frequency_cm-1": 255, "symmetry": "A″", "area_percent_of_strongest": null, "kinetic_energy_and_motion": "S 92%; stretches Ag–S"}, {"frequency_cm-1": 255, "symmetry": "A′", "area_percent_of_strongest": null, "kinetic_energy_and_motion": "S 96%; stretches Ag–S"}, {"frequency_cm-1": 311, "symmetry": "A″", "area_percent_of_strongest": null, "kinetic_energy_and_motion": "S 81%, Sn 18%; stretches Sn–S"}, {"frequency_cm-1": 315, "symmetry": "A′", "area_percent_of_strongest": null, "kinetic_energy_and_motion": "S 94%; stretches Sn–S"}, {"frequency_cm-1": 339, "symmetry": "A′", "area_percent_of_strongest": null, "kinetic_energy_and_motion": "S 80%, Sn 19%; stretches Sn–S"}], "optical_modes_by_where_symmetry_allows_them": {"Raman and infrared": "12A′ + 9A″"}, "mean_electronic_permittivity": null}, "structure": {"cell": {"a": 8.44, "b": 8.132, "c": 7.344, "beta": 124.21}, "sites": [["Ag", "4b", 0, 0.204, 0], ["Hg", "2a", 0.4547, 0, 0.4688], ["Sn", "2a", 0.9543, 0, 0.4653], ["Te", "2a", 0.3462, 0, 0.7582], ["S", "2a", 0.8293, 0, 0.6902], ["S", "4b", 0.3541, 0.2622, 0.2224]], "relaxed_in": "r²SCAN+rVV10", "starting_structure": "a calculated one from the Open Quantum Materials Database"}, "ground_state": {"method": "r²SCAN+rVV10", "program": "dft", "energy_above_hull_meV_per_atom": 49, "magnetic_order": "none"}, "notes_on_the_results": {"notes": ["In r²SCAN+rVV10 the crystal has almost no gap, so any laser would be in resonance.", "In r²SCAN+rVV10 the least direct gap is only 0.11 eV, under our limit of 0.3 eV, below which the response to a field may not be converged.", "In r²SCAN+rVV10 the least direct gap is only 0.11 eV, under our limit of 0.7 eV, below which a response of third order depends strongly on the gap, and may not be converged. So the lines' areas, the permittivity and any longitudinal frequency are unsettled, and nothing that rests on them counts as a value.", "Its lines under 50 cm⁻¹ aren't counted among the strongest, in the shares or in the efficiencies. They lie close to the laser's own line, and their areas go nearly as the inverse square of an unsure frequency. As calculated, and in percent of the strongest line above 50 cm⁻¹, those areas are 4 at 15, 12 at 27, 29 at 38 and 30 at 40 cm⁻¹.", "By the unsettled areas, the line of largest area above 50 cm⁻¹, at 181 cm⁻¹ and of symmetry A′, has an efficiency of 109780 × 10⁻⁹ per cm and steradian, and 26% of the area of all the transverse lines above 50 cm⁻¹. Together, they have 420403 × 10⁻⁹ per cm and steradian.", "The line at 315 cm⁻¹ is 67% as strong as the strongest, so the calculation's error could make them change places.", "In the vibration at 181 cm⁻¹, with the largest move of an atom taken as 0.1 Å, the first-order changes of length include −0.01 to +0.03 Å for Ag–S (2.51 to 2.55 Å long, and changing most at 2.55), 0.00 to +0.03 Å for Hg–S (2.61 to 2.62 Å long), −0.19 Å for Sn–Te (2.75 Å long) and +0.05 Å for Ag–Te (2.84 Å long).", "With a least direct gap of only 0.11 eV in r²SCAN+rVV10, the Raman strengths are rough, and in our test a gap of 1.2 eV gave ZnO the wrong strongest line. They grow fast as a gap narrows, so any error in the gap shows in them, and a laser of 2.33 eV that is near the real gap, or above it, gives other strengths, by resonance.", "The lowest frequency is too near zero to tell whether the crystal would distort, since for such a vibration a real one under 20 cm⁻¹ can't be told from an imaginary one.", "Polar modes are given at their transverse frequencies, with only the Raman area that is scattered within about 15 cm⁻¹ of those. Their longitudinal and oblique waves scatter at other frequencies, up to 352 cm⁻¹, and are left out of the lines, the total and the shares."]}, "run_times": {"this_property": ["r²SCAN+rVV10 finite-difference Γ-point phonons with their ground state, 2 runs (8 atoms): 2.8 min (180 k-points) and 11 min (800 k-points) on 16 vCPUs (AMD EPYC).", "r²SCAN DFPT permittivity and Born charges with their ground state (8 atoms, 180 k-points, further k-points of its own for the field's response): 3.2 min on 16 vCPUs (AMD EPYC).", "r²SCAN DFPT Raman tensors and χ⁽²⁾ with their ground state (8 atoms, 48 k-points, 448-point k-mesh for the density and further k-points of its own for the field's response): 22 min on 16 vCPUs (AMD EPYC).", "Together these used 10 vCPU-hours."]}}